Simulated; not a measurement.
{"step": "Si–H → bare Si + H in a nearby bond, in a cell of charge −1", "site": "a dangling bond on Si, backed by three C", "place": "0.8 Å into the 4H-SiC from interface 1, the Si face, (0001), of 4H-SiC under SiO₂", "stack": "SiO₂ on the polar faces of 4H-SiC", "series": ["H that leaves one passivated site, to end in a nearby bond (at H183, a dangling bond on Si, backed by three C) in a stack of SiO₂ on the polar faces of 4H-SiC, by the charge", "the step X–H → bare X + H in a nearby bond, in a cell of charge −1 (X is the site's own atom), at the dangling bonds in a stack of SiO₂ on the polar faces of 4H-SiC"], "model": "The clean cell has 282 atoms and is 11.1 × 11.1 Å in the plane. It repeats 15 Å of 4H-SiC and 11 Å of amorphous SiO₂, with no vacuum. In the plane the 4H-SiC has r²SCAN's lattice constant (a = 3.078 Å). The film is one small, fully bonded network of about 2.2 g/cm³, which stands in for the glass. Interface 1 has 11 Si–O bonds to the film, with one C adatom on three Si. Interface 2 has eight C–Si and three C–O bonds to the film. The cell is one of 48 networks that were annealed by switching bonds under a model of springs, with eight H atoms on chosen sorts of site. The learned potential PET-MAD relaxed the lowest, and r²SCAN chose among eight for a low energy, a clean gap, a small field in the channel and a usual density. The cell was aged until 47 anneals and pushes with PET-MAD proposed nothing that r²SCAN put 0.01 eV lower. r²SCAN then relaxed its atoms and its period. A real interface has many local structures, and this is only one.", "method": "Plane-wave PAW DFT in our DFT code, with waves that fade out about a cutoff of 510 eV and end at 561, the one k-point (¼, ¼, ¼) and 0.01 eV of Gaussian smearing. A model of springs sketched routes for this step, with its possible partners and the sides from which they meet. A learned potential followed those, and proposed 4 routes. The meta-GGA r²SCAN took a single point at each one's top, and relaxed the ends of the lowest 1, with all atoms free in a fixed lattice. It ran a climbing-image nudged elastic band of five inner images on 1 of them. The screened hybrid HSE06 then relaxed that route's ends and band again. The values in the double range-separated hybrid HISS are single points on HSE06's structures. A charge's periodic images are removed by this study's own solution of Komsa and Pasquarello's model for layered dielectrics. A band edge is the bulk's in the same functional, lined up by the potential in its layer. Every functional's start, top and end were solved with a search for lower electronic states. This is one step at one site of one model, and another mechanism can be lower. The energies have no vibrations, tunnelling or temperature.", "known_errors": "Against 10 measured activation energies of H₂'s reaction with dangling bonds and of the H's loss, with zero-point terms, HSE06 was 0.35 eV off on average (16% of their size). That missed our marks, but beat predicting no change between like cases. The others' mean misses were: HISS 0.36 eV (17%), r²SCAN 0.39 eV (18%). At the Si and Ge of a channel, its barriers counted from H₂ in the gas were on average 0.33 eV too low (21%), and its energies to free an H atom 0.48 eV too high (18%). Some of the measured barriers count from H₂ dissolved in the oxide, which could move that first error by 0.1 eV (6%) either way. Those are all in Si, SiGe, SiC or SiO₂, and no other material's, passivant's or step's energy was checked. This stack's HSE06 barrier for holes from 4H-SiC into amorphous SiO₂, at its (0001) face, is 0.64 eV (23%) under the median of 4 laboratories' measurements, which span 1.1 eV. This stack's HSE06 barrier for electrons from the valence edge of 4H-SiC into amorphous SiO₂, at its (0001) face, is 0.72 eV (12%) under one laboratory's measurement. In 162 cases drawn at random, a wider search from another seed found a top over 0.1 eV lower in r²SCAN for 11, by up to 1.05 eV (65% of its barrier). In 124 cases, VASP's r²SCAN barrier on the same structures differed by 0.01 eV on average (0.9%).", "notes": ["In HSE06 the path from the end has to climb at least 0.43 eV out of a well past the top, which is more than its barrier. So no rate is given that way.", "In HSE06 the path passes a well of at least 0.43 eV, so it is more than one step, and only one of its tops was climbed.", "In r²SCAN the path from the end has to climb at least 0.48 eV out of a well past the top, which is more than its barrier. So no rate is given that way.", "In r²SCAN the path passes a well of at least 0.48 eV, so it is more than one step, and only one of its tops was climbed.", "In HSE06, HISS and r²SCAN the start has an electron in the stack's own bands, or on atoms further from the site. Its energy then may depend on this thin cell, so no barrier or reaction energy uses it."], "conventions": "The reaction energy is the end's less the start's. Each is this route's own local minimum, with the reactants or the products side by side, and their lowest form can lie well under it. Atoms keep their numbers in the clean stack, but for added ones and the site's own H, which follow those, and z runs across the layers. Each near atom is given in one periodic image, so a bond may cross the cell's edge. An IAO charge is an atom's charge in our DFT code's intrinsic atomic orbitals. This thin cell's gap is wider than the bulk's, so it can hold a carrier on atoms that it would leave in a thick layer.", "bonds_in_HSE06": {"broken": ["C153–Si178", "Si171–H283"], "formed": ["C153–H283", "Si178–H283"]}, "reverse_barrier_eV": {"HSE06": 0.14, "HISS": 0.17, "r²SCAN": 0.13}, "eV over the neutral passivated site alone and an electron at the conduction edge of 4H-SiC": {"top": {"HSE06": 3.88, "HISS": 3.94, "r²SCAN": 3.86}, "end": {"HSE06": 3.74, "HISS": 3.77, "r²SCAN": 3.72}}, "paths": {"HSE06": {"distance_along_it_angstrom": [0.0, 1.0, 1.99, 2.85, 3.74, 4.62, 5.11], "uncorrected_energy_eV": [0.0, 0.66, 1.15, 0.72, 1.64, 3.34, 3.2], "lengths_angstrom": {"C153–Si178": [1.92, 1.92, 1.94, 1.99, 2.38, 2.61, 2.75], "C153–H283": [2.63, 2.37, 2.28, 2.55, 2.21, 1.44, 1.13], "Si171–H283": [1.46, 1.5, 2.09, 2.9, 2.67, 2.3, 2.26], "Si178–H283": [3.53, 2.73, 1.71, 1.51, 1.44, 1.53, 1.68]}}, "r²SCAN": {"distance_along_it_angstrom": [0.0, 0.93, 1.93, 2.89, 3.72, 4.68, 5.16], "uncorrected_energy_eV": [0.0, 0.56, 1.13, 0.65, 1.47, 3.28, 3.14], "lengths_angstrom": {"C153–Si178": [1.93, 1.93, 1.94, 1.99, 2.36, 2.64, 2.75], "C153–H283": [2.63, 2.4, 2.28, 2.56, 2.25, 1.44, 1.13], "Si171–H283": [1.46, 1.5, 2.03, 2.92, 2.73, 2.32, 2.27], "Si178–H283": [3.52, 2.79, 1.75, 1.51, 1.44, 1.53, 1.68]}}}, "hydrogen's_vibrations_in_r²SCAN": {"moving_atoms_with_all_others_held": ["H283"], "harmonic_modes_per_cm": {"start": [789, 853, 2347], "top": ["992i", 806, 1770], "end": [696, 817, 2312]}, "zero_point_energy_to_add_eV": {"barrier": {"H": -0.088, "D": -0.062}, "reverse_barrier": {"H": -0.077, "D": -0.055}, "reaction_energy": {"H": -0.01, "D": -0.007}}}, "electrons_in_HSE06": {"gap of 4H-SiC, eV": 3.13, "start": {"iao_charges": {"H283": -0.11, "Si171": 0.9, "C153": -1.05, "Si178": 1.0}, "hirshfeld_spins": {"Si24": 0.02, "Si19": 0.02, "Si46": 0.02, "Si47": 0.02}}, "top": {"iao_charges": {"H283": 0.04, "Si171": 0.29, "C153": -0.95, "Si178": 0.84}, "hirshfeld_spins": {"C153": 0.33, "Si178": 0.2, "C181": 0.08, "H283": 0.07}, "localised orbitals over the valence edge of 4H-SiC": [{"eV": 2.56, "spin": "up", "filling": 1.0, "largest_shares": {"Si171": 0.47}}, {"eV": 2.58, "spin": "down", "filling": 1.0, "largest_shares": {"Si171": 0.48}}, {"eV": 3.89, "spin": "down", "filling": 0.0, "largest_shares": {"C153": 0.18, "H283": 0.11, "Si178": 0.1, "C181": 0.05}}]}, "end": {"iao_charges": {"H283": 0.11, "Si171": 0.29, "C153": -0.96, "Si178": 0.75}, "hirshfeld_spins": {"Si178": 0.39, "C153": 0.14, "C181": 0.1, "H283": 0.06}, "localised orbitals over the valence edge of 4H-SiC": [{"eV": 2.53, "spin": "up", "filling": 1.0, "largest_shares": {"Si171": 0.5}}, {"eV": 2.54, "spin": "down", "filling": 1.0, "largest_shares": {"Si171": 0.5}}, {"eV": 3.99, "spin": "down", "filling": 0.0, "largest_shares": {"Si178": 0.18, "H283": 0.1, "C153": 0.07, "C181": 0.05}}]}}, "ends_in_HSE06": {"start": [{"atom": "H283", "bonds_angstrom": {"Si171": 1.459}}, {"atom": "Si171", "bonds_angstrom": {"H283": 1.459, "C156": 1.882, "C153": 1.885, "C155": 1.9}, "bond_angles_degrees": [103.1, 107.3, 108.7, 112.2, 112.5, 112.8]}, {"atom": "C153", "bonds_angstrom": {"Si179": 1.849, "Si171": 1.885, "Si138": 1.902, "Si178": 1.924}, "bond_angles_degrees": [107.0, 107.3, 107.7, 107.7, 109.4, 117.4]}, {"atom": "Si178", "bonds_angstrom": {"C160": 1.838, "C152": 1.923, "C153": 1.924, "C181": 1.996}, "bond_angles_degrees": [74.3, 103.9, 108.6, 109.2, 126.2, 126.5]}], "end": [{"atom": "H283", "bonds_angstrom": {"C153": 1.13, "Si178": 1.685}, "bond_angles_degrees": [154.8]}, {"atom": "Si171", "bonds_angstrom": {"C153": 1.917, "C156": 1.94, "C155": 2.009}, "bond_angles_degrees": [97.6, 104.8, 105.3]}, {"atom": "C153", "bonds_angstrom": {"H283": 1.13, "Si179": 1.811, "Si138": 1.82, "Si171": 1.917}, "bond_angles_degrees": [92.1, 92.8, 111.1, 113.5, 120.0, 122.2]}, {"atom": "Si178", "bonds_angstrom": {"H283": 1.685, "C160": 1.856, "C181": 1.958, "C152": 1.969}, "bond_angles_degrees": [76.0, 92.1, 99.1, 103.9, 124.7, 143.1]}]}, "near_atoms_in_HSE06_angstrom": {"start": {"H283": [1.71, 1.2, 1.02], "C153": [0.17, 0.59, -1.02], "Si178": [-0.45, -1.15, -0.48], "Si179": [-1.05, 1.87, -0.48], "Si171": [1.87, 1.13, -0.43], "O277": [-1.1, 2.0, 1.15], "C152": [1.02, -2.32, -0.91], "C160": [-1.9, -1.61, -1.51], "C181": [-1.92, -1.54, 0.81], "Si138": [0.2, 0.62, -2.93], "Si176": [-3.0, -0.51, -0.53], "C163": [-2.74, 1.33, -1.04], "O226": [2.45, -1.46, 1.34], "Si168": [2.7, -1.75, -0.28], "C155": [3.24, -0.08, -0.96], "H182": [-1.94, -1.5, 1.9], "C123": [1.51, -0.6, -3.5], "C165": [-0.63, 3.61, -1.06], "C156": [2.33, 2.85, -1.03], "Si175": [-2.29, -3.06, -0.45], "Si211": [2.85, -0.81, 2.77], "O264": [2.9, 0.81, 2.77], "Si166": [0.68, -4.07, -0.33], "Si172": [1.07, 4.1, -0.44], "C124": [0.65, 2.36, -3.53], "Si220": [3.53, 2.31, 2.79], "O241": [3.78, 3.0, 1.33], "Si174": [4.01, 3.27, -0.29]}, "top, those over 0.1 Å from the start": {"H283": [0.0, 0.0, 0.0], "C153": [0.3, 0.87, -1.11], "Si178": [-0.54, -1.42, -0.17], "Si171": [1.95, 1.2, -0.22], "C181": [-2.15, -1.8, 0.89], "H182": [-2.27, -1.83, 1.97], "Si175": [-2.37, -3.13, -0.47], "O241": [3.84, 3.08, 1.34]}, "end, those over 0.1 Å from the start": {"H283": [0.03, 0.05, -0.45], "C153": [0.3, 0.9, -1.14], "Si178": [-0.56, -1.49, -0.08], "Si171": [1.95, 1.22, -0.21], "C160": [-1.86, -1.62, -1.4], "C181": [-2.21, -1.84, 0.91], "H182": [-2.35, -1.88, 1.98], "Si175": [-2.39, -3.15, -0.47], "O241": [3.84, 3.07, 1.34]}}, "run_times": ["r²SCAN relaxation in our DFT code (282 atoms): 48 s on 16 vCPUs (AMD EPYC).", "r²SCAN single point with a search for lower states in our DFT code, 4 runs (282 atoms): 100 to 335 s each on 16 vCPUs (AMD EPYC, Intel Xeon).", "sketches of the reaction's routes from a model of springs: 3 s on 2 vCPUs (AMD EPYC).", "searches for saddles and their ends with a learned potential, and not DFT (282 atoms): 42 s on one shared H100.", "r²SCAN single point in our DFT code, 4 runs (282 atoms): 104 to 156 s each on 16 vCPUs (Intel Xeon, Intel Xeon 6975P-C).", "r²SCAN relaxation of a reaction's end in our DFT code, 2 runs (282 atoms): 110 to 203 s each on 16 vCPUs (AMD EPYC, Intel Xeon).", "r²SCAN elastic band in our DFT code (282 atoms): 3,020 s on 16 vCPUs (Intel Xeon).", "HSE06 relaxation in our DFT code (282 atoms): 221 s on 16 vCPUs (AMD EPYC).", "HSE06 single point with a search for lower states in our DFT code (282 atoms): 29 s on one H200.", "HSE06 relaxation of a reaction's end in our DFT code (282 atoms): 684 s on 16 vCPUs (AMD EPYC).", "HSE06 relaxation of a reaction's end in our DFT code (282 atoms): 20 s on one H100.", "HSE06 elastic band in our DFT code (282 atoms): 5,463 s on 32 vCPUs (AMD EPYC).", "HSE06 single point with a search for lower states in our DFT code, 3 runs (282 atoms): 918 to 1,802 s each on 32 vCPUs (AMD EPYC, Intel Xeon).", "HISS single point with a search for lower states in our DFT code, 3 runs (282 atoms): 615 to 877 s each on 32 vCPUs (AMD EPYC, Intel Xeon).", "HISS single point with a search for lower states in our DFT code (282 atoms): 53 s on one H200.", "r²SCAN displacements of hydrogen in our DFT code, 3 runs (282 atoms): 246 to 860 s each on 16 vCPUs (AMD EPYC, Intel Xeon)."]}